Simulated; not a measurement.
{"formula": "Co2MnSn", "space_group": "Fm-3m", "property": "phonon spectrum", "method": {"name": "harmonic phonons by finite displacements in r²SCAN", "program": "The DFT code for the forces and phonopy 4.13 for the interpolation, with our own scripts for the force constants and sums", "known_error": "In our tests on crystals that r²SCAN makes magnetic metals, the highest optical frequency at Γ, without any longitudinal shift, was typically 4% from the measured one and at worst 19% (12 crystals), but it gave a stable ferromagnet (hcp Co) a large imaginary mode in two programs."}, "notes": ["The force constants are from frozen waves at 3 distinct wavevectors, on a superlattice that is at least 8 Å across.", "The electrons are smeared by 0.15 eV, which weakens any anomaly that comes from the Fermi surface.", "On a superlattice under 10 Å across the displacements may be off by 5% or more, since it has few of the long waves on which they rest.", "The sums over the modes are given whether or not the crystal survives to each temperature, and leave out anharmonicity, thermal expansion, the electrons' part and the spins' part.", "The k-points can move a metal's low modes far: in our tests a denser mesh raised one by half in one metal, and made a large imaginary one real in another.", "An instability that the Fermi surface causes between the calculated wavevectors could be missed, as could a weak one to a uniform strain.", "The Debye temperature is that of a Debye spectrum with the same mean frequency, and can lie far from the usual one, which rests on the sound waves.", "The dispersion's lines are in the reciprocal axes of the conventional cell, and run from Γ up to the wave that doubles the primitive cell. A point with * is interpolated, which is least sure for the lowest branches, and can make a real mode imaginary. On a superlattice under 10 Å across, a low mode with * can be off by half or more, as one was in our test of HfVGe.", "The values leave out spin–orbit coupling.", "The remaining notes are on the crystal's structure and ground state.", "A non-collinear magnetic order, of which none was calculated, may be lower.", "r²SCAN can give a metal moments that are too large, or that the real one lacks, and can choose the wrong order."], "values": {"has_imaginary_modes": false, "highest_frequency_cm-1": 273, "optical_frequencies_at_gamma_cm-1": [209, 209, 209, 220, 220, 220, 249, 249, 249], "frequencies_at_zone_boundary_cm-1": {"X": [110, 110, 153, 191, 191, 206, 206, 220, 221, 248, 273, 273], "L": [112, 112, 158, 158, 167, 215, 228, 234, 238, 238, 250, 250]}, "dispersion_cm-1": {"(ζ, 0, 0)": {"ζ = 0": [0, 0, 0, 209, 209, 209, 220, 220, 220, 249, 249, 249], "ζ = 1/4*": [49, 49, 74, 190, 190, 203, 220, 237, 237, 247, 247, 251], "ζ = 1/2*": [91, 91, 137, 171, 171, 190, 220, 236, 236, 254, 256, 256], "ζ = 3/4*": [110, 110, 158, 173, 173, 201, 221, 222, 222, 253, 268, 268], "ζ = 1": [110, 110, 153, 191, 191, 206, 206, 220, 221, 248, 273, 273]}, "(ζ, ζ, 0)": {"ζ = 0": [0, 0, 0, 209, 209, 209, 220, 220, 220, 249, 249, 249], "ζ = 1/4*": [55, 68, 108, 181, 185, 202, 217, 240, 241, 244, 247, 252], "ζ = 1/2*": [93, 119, 140, 180, 190, 206, 211, 220, 229, 249, 259, 261], "ζ = 3/4*": [107, 126, 146, 188, 192, 198, 207, 219, 235, 255, 257, 269], "ζ = 1": [110, 110, 153, 191, 191, 206, 206, 220, 221, 248, 273, 273]}, "(ζ, ζ, ζ)": {"ζ = 0": [0, 0, 0, 209, 209, 209, 220, 220, 220, 249, 249, 249], "ζ = 1/8*": [38, 38, 70, 192, 200, 200, 226, 226, 237, 246, 249, 249], "ζ = 1/4*": [72, 72, 129, 181, 184, 184, 233, 233, 236, 249, 250, 250], "ζ = 3/8*": [99, 99, 159, 167, 167, 200, 223, 237, 237, 248, 250, 250], "ζ = 1/2": [112, 112, 158, 158, 167, 215, 228, 234, 238, 238, 250, 250]}}, "density_of_states": {"bin_width_cm-1": 20, "percent_of_modes": [0, 0, 1, 1, 3, 10, 4, 7, 8, 12, 14, 15, 18, 7]}, "mean_frequency_cm-1": 196, "mean_frequency_by_element_cm-1": {"Co": 207, "Mn": 207, "Sn": 165}, "debye_temperature_of_the_mean_frequency_K": 376, "widest_gap_cm-1": 0, "zero_point_energy_meV_per_atom": 36.5, "vibrational_free_energy_meV_per_atom": {"50 K": 36, "100 K": 34, "200 K": 20, "298 K": -5, "600 K": -123, "1000 K": -339}, "vibrational_entropy_J_per_K_mol_atoms": {"50 K": 1.5, "100 K": 7.4, "200 K": 19.7, "298 K": 28.5, "600 K": 45.2, "1000 K": 57.8}, "isochoric_heat_capacity_J_per_K_mol_atoms": {"50 K": 4.2, "100 K": 13.5, "200 K": 21.0, "298 K": 23.1, "600 K": 24.5, "1000 K": 24.8}, "isochoric_specific_heat_at_298_K_J_per_g_K": 0.316, "mean_on_site_force_constant_N_per_m": {"Co": 157, "Mn": 144, "Sn": 217}, "rms_displacement_along_one_axis_at_298_K_Å": {"Co": 0.066, "Mn": 0.065, "Sn": 0.062}, "rms_displacement_along_one_axis_at_0_K_Å": {"Co": 0.039, "Mn": 0.04, "Sn": 0.032}}, "structure": {"cell": {"a": 5.951}, "sites": [["Co", "8c", 0.25, 0.25, 0.25], ["Mn", "4a", 0, 0, 0], ["Sn", "4b", 0.5, 0.5, 0.5]], "relaxed_in": "r²SCAN", "starting_structure": "a measured one from the Crystallography Open Database"}, "ground_state": {"method": "r²SCAN", "program": "dft", "energy_above_hull_meV_per_atom": 0, "magnetic_order": "ferromagnetic"}, "notes_on_the_results": {"notes": ["The zone's boundary is listed only where a wave doubles the cell. The softest mode there has 65% of its kinetic energy on Sn and 35% on Co, and moves the atoms mostly across the wavevector. Sn moves furthest.", "The spectrum has no gap wider than 6 cm⁻¹.", "The forces are those of its calculated ferromagnetic order at 0 K."]}, "run_times": {"this_property": ["r²SCAN single point (4 atoms, 14×14×14 k-mesh, spin-polarised): 19 s on 4 vCPUs (AMD EPYC).", "r²SCAN single point, 6 runs (spin-polarised): from 1.8 min to 3.7 min (both of those: 4 atoms, 14×14×14 k-mesh) on 16 vCPUs, summing to 18 min.", "phonopy, phonon spectrum and thermal properties from given force constants (4 atoms): 2 s on 4 vCPUs (AMD EPYC).", "phonopy, phonon density of states from given force constants (4 atoms): 2 s on 4 vCPUs (AMD EPYC).", "phonopy, phonon dispersion from given force constants (4 atoms): 2 s on 4 vCPUs (AMD EPYC).", "Together these used 4.7 vCPU-hours."]}}